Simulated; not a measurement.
{"conductor": "Al (fcc)", "boundary": "Σ3 (771)/(113)[1-10] asymmetric tilt boundary", "disorientation_deg": 60.0, "series": ["The resistance of grain boundaries in Al (fcc): the misorientation of the (111) twin, on other planes through [1-10]", "The resistance of the Σ3 (771)/(113)[1-10] asymmetric tilt boundary in cubic conductors"], "method": "Landauer transmission at zero bias between two semi-infinite perfect crystals, from plane-wave PAW DFT in our DFT code, in r²SCAN, PBEsol and LAK (the meta-GGA of Lebeda, Aschebrock and Kümmel), all on one structure. The junction's potential comes from a slab of 121 atoms, with about 15 Å or more of each crystal, k-points that span 38 Å or more, a Gaussian smearing of 0.1 eV and no search for lower electronic states. Each crystal's potential comes from a bulk run of its own. The plane waves fade out smoothly around 300 eV in r²SCAN, 300 eV in PBEsol and 570 eV in LAK. The conductance per area, G, is averaged over the electrons' energies at 300 K, with the atoms at rest, and is summed over 631 inequivalent k-points in r²SCAN, which the program refined. With G₁ and G₂ the perfect crystals' ballistic conductances, the specific resistance is 1/G − (1/G₁ + 1/G₂)/2, a formula that takes the arriving electrons' directions to be randomised. 1 fΩ m² is 10⁻¹⁵ Ω m². In r²SCAN, PBEsol and LAK we left out the program's second self-consistent run, at 300 K and on refined k-points.", "structure_found_by": "The clean boundary is flat, ordered and at 0 K. 841 trials on interatomic potentials, ranked by the learned potential PET-MAD, proposed its forms. r²SCAN relaxed the best in a periodic bicrystal, whose boundaries are about 14 Å apart, and this is the lowest that ended soundly, or the simplest that ties with it. It was then set between two perfect crystals at r²SCAN's lattice, which were held at the offset of that bicrystal's grains, and r²SCAN relaxed the 19 Å between them again, in a slab with about 7 Å or more of each.", "tests": "On 15 ordered grain boundaries in 11 conductors, 25 Å of each crystal in the slab changed the resistance by at most 0.5%. Relaxing a region about 10 Å thicker around each of those boundaries changed its resistance by at most 2%. As a second code, SIESTA with TBtrans repeated 200 of our smaller ordered boundaries in PBEsol, on the same structures and by the same formula. Of those, 95 had a guest, and 183 were drawn at random. It gave no result on 2 more. Our DFT code's whole resistance differed from SIESTA's by a median 1.3%, and by at most 20%.", "lab_check": "This method missed its lab check. As a share of what measured polycrystals show for each boundary crossed, which is itself uncertain by up to twofold, the median resistance of clean coincidence boundaries was about 90% in Al, 20% in Cu and 20% in Ni. Against less certain measurements it was about 50% in Au and 80% in Mo. Aluminium's coherent twin resisted 9 times as much as in its one measurement, in each of two programs. Earlier studies by this method missed too, as real boundaries in bulk metals resisted more than the calculated ones.", "results": {"r²SCAN": {"specific_resistance_fOhm_m2": 0.239, "conductance_per_fOhm_m2": 1.05, "perfect_crystal's_ballistic_conductance_per_fOhm_m2": {"lower grain": 1.37, "upper grain": 1.44}, "percent_of_channels_reflected": {"lower grain": 23.1, "upper grain": 27.1}, "percent_that_must_reflect_for_want_of_a_channel_at_the_same_wavevector_of_this_cell": {"lower grain": 7.0, "upper grain": 11.0}, "program's_estimate_of_the_k_sum's_error_in_the_conductance_percent": 0.6}, "PBEsol": {"specific_resistance_fOhm_m2": 0.219, "conductance_per_fOhm_m2": 1.12, "perfect_crystal's_ballistic_conductance_per_fOhm_m2": {"lower grain": 1.45, "upper grain": 1.52}, "percent_of_channels_reflected": {"lower grain": 22.7, "upper grain": 26.2}, "percent_that_must_reflect_for_want_of_a_channel_at_the_same_wavevector_of_this_cell": {"lower grain": 6.0, "upper grain": 11.0}, "program's_estimate_of_the_k_sum's_error_in_the_conductance_percent": 0.6}, "LAK": {"specific_resistance_fOhm_m2": 0.243, "conductance_per_fOhm_m2": 1.031, "perfect_crystal's_ballistic_conductance_per_fOhm_m2": {"lower grain": 1.34, "upper grain": 1.41}, "percent_of_channels_reflected": {"lower grain": 22.9, "upper grain": 27.1}, "percent_that_must_reflect_for_want_of_a_channel_at_the_same_wavevector_of_this_cell": {"lower grain": 7.0, "upper grain": 12.0}, "program's_estimate_of_the_k_sum's_error_in_the_conductance_percent": 0.7}}, "range_across_methods_as_percent_of_their_mean": 10.2, "resistivity_that_one_such_boundary_across_a_line_every_10_nm_would_add_uOhm_cm": {"r²SCAN": 2.39, "PBEsol": 2.19, "LAK": 2.43}, "copper_calculated_likewise": {"boundary": "Σ3 (771)/(113)[1-10] asymmetric tilt boundary", "specific_resistance_fOhm_m2": {"r²SCAN": 0.0963, "PBEsol": 0.095, "LAK": 0.1}, "this_boundary's_over_that": {"r²SCAN": 2.5, "PBEsol": 2.3, "LAK": 2.4}}, "the_boundary": {"about": "In r²SCAN, for the clean boundary in the periodic bicrystal. A bond joins atoms within 3.41 Å. An atom is disturbed if its neighbours lie, as a root mean square, over a tenth of the shortest bond from their places in either grain.", "lattice_constants_A": [3.995, 3.995, 3.995], "energy_J_m2": 0.326, "excess_volume_A3_per_A2": 0.18, "repeat's_area_A2": 39.7, "the_boundary's_plane_is": "no mirror or glide plane", "disturbed_atoms_per_nm2": 25.2, "net_bonds_missing_per_nm2": 2.5, "shortest_distances_A": {"bicrystal": {"Al–Al": 2.73}, "bulk": {"Al–Al": 2.82}}}, "its_electrons": {"method": "r²SCAN", "percent_reflected_at_0.15_eV_below_the_Fermi_level_at_it_and_0.15_eV_above": [23, 25, 26]}, "structure": {"repeat_in_the_plane_A": [[2.8246, 0.0, 0.0], [1.4123, 14.0524, 0.0]], "lower_crystal": {"fills_the_heights_below_A": 3.705, "vectors_A": [[-2.8246, 0.0, 0.0], [-1.4123, -14.0524, 0.0], [0.0, -3.9744, 0.4015]], "atoms_A": [["Al", 0.0, 1.987, 6.315]]}, "atoms_between_A": [["Al", 1.412, 11.791, 3.918], ["Al", 1.412, 7.818, 4.318], ["Al", 1.412, 3.825, 4.71], ["Al", 2.825, 13.903, 5.132], ["Al", 2.825, 9.951, 5.524], ["Al", 2.825, 5.96, 5.902], ["Al", 2.825, 1.963, 6.313], ["Al", 1.412, 12.069, 6.748], ["Al", 1.412, 8.101, 7.107], ["Al", 1.412, 4.094, 7.489], ["Al", 1.412, 0.121, 7.961], ["Al", 2.825, 10.228, 8.339], ["Al", 2.825, 6.244, 8.675], ["Al", 2.825, 2.227, 9.105], ["Al", 1.412, 12.347, 9.588], ["Al", 1.412, 8.395, 9.909], ["Al", 1.412, 4.381, 10.249], ["Al", 1.412, 0.357, 10.84], ["Al", 2.825, 10.576, 11.189], ["Al", 2.825, 6.495, 11.448], ["Al", 2.825, 2.504, 11.847], ["Al", 1.412, 8.597, 12.666], ["Al", 1.412, 12.839, 12.697], ["Al", 1.412, 4.548, 13.018], ["Al", 1.412, 1.47, 13.963], ["Al", 2.825, 10.682, 13.926], ["Al", 2.825, 6.603, 14.219], ["Al", 2.825, 3.746, 15.26], ["Al", 2.825, 13.093, 15.243], ["Al", 1.412, 8.652, 15.419], ["Al", 2.825, 1.216, 16.438], ["Al", 1.412, 5.921, 16.533], ["Al", 2.825, 10.682, 16.644], ["Al", 1.412, 3.362, 17.689], ["Al", 1.412, 12.794, 17.729], ["Al", 2.825, 8.052, 17.776], ["Al", 1.412, 0.843, 18.906], ["Al", 2.825, 5.494, 18.933], ["Al", 1.412, 10.197, 18.991], ["Al", 2.825, 2.952, 20.119], ["Al", 2.825, 12.336, 20.145], ["Al", 1.412, 7.627, 20.159], ["Al", 1.412, 5.072, 21.348], ["Al", 2.825, 9.764, 21.376], ["Al", 2.825, 0.406, 21.343], ["Al", 2.825, 7.189, 22.554], ["Al", 1.412, 11.892, 22.547], ["Al", 1.412, 2.513, 22.538]], "upper_crystal": {"fills_the_heights_above_A": 23.157, "vectors_A": [[2.8246, 0.0, 0.0], [-1.4123, 4.6841, 0.0], [-1.4123, 2.1292, 1.2044]], "atoms_A": [["Al", 1.412, 5.06, 21.35]]}}, "run_times": ["r²SCAN relaxation between two leads, in our DFT code (83 atoms): 8 s on one H100.", "r²SCAN transmission in our DFT code (121 atoms): 67 s on one H100.", "PBEsol transmission in our DFT code (121 atoms): 52 s on one H100.", "LAK transmission in our DFT code (121 atoms): 85 s on one H100."]}